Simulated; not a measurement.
{"material": "amorphous Hf₆₅Ta₃₅ oxide", "family": "amorphous high-κ oxides", "design": {"base": "Ta", "second": "Hf", "second_percent": 65, "third": null, "third_percent": 0, "fourth": null, "fourth_percent": 0, "nitrogen": 0}, "nominal_atomic_percent": {"Hf": 20.47, "O": 68.5, "Ta": 11.02}, "method": "One cell of this glass, which learned potentials quenched from the melt and DFT then relaxed. One cell's values scatter about the glass's. Springs kept the hot anions from pairing. So fast a quench leaves more disorder than a real glass has, and the composition may really crystallise or unmix. VASP then calculated the cells in r²SCAN+rVV10 at one k-point, without spin. A cell counts as relaxed if no force is over 0.15 eV/Å. A learned potential proposes how the ions follow a strain or a field, and directions in which it slides are pinned. That can leave one cell's modulus a fifth too high. The moduli are Voigt's averages, an upper bound. Neighbours are counted within 1.32 times the cation's usual distance to its three nearest anions, and their means are over the cations. The mean bond length averages each kind of bond's median. The formation energy is from the elements' crystals and molecules, whose runs had their own cutoff and k-meshes, with no correction. The electrons' responses are plain r²SCAN's. The spectrum is of independent electrons on a finer mesh, with the empty bands raised by HSE06's shift. Tauc's line is fitted where α is 30,000 to 200,000 per cm, and no gap is given where it ends well below the cells' lowest transitions. The index is at 633 nm, from ε∞ in a finite field, with that spectrum's dispersion.", "check_against_measurements": {"summary": "Against measurements on dense films and bulk glasses of oxides and oxynitrides, this method's mean error, and its root-mean-square error in a change, were: density 1% low and 5% (45 cases); Young's modulus 18% low and 21% (29 cases); index 1% high and 3% (34 cases); dielectric constant κ 3% low and 37% (76 cases); Tauc gap 13% low and 23% (31 cases, and 1 with no value). Over amorphous materials of all sorts, they were 1% high and 2% for 50 bond lengths, and 1% high and 13% for 53 coordination numbers. No formation energy or thermal conductivity was compared.", "properties": {"density": {"bar": "met", "least_change_taken_as_resolved": "12%"}, "Young's modulus": {"bar": "missed, with an error in a change of 21% (23% among films), against a bar of 11% and 64% for predicting no change", "least_change_taken_as_resolved": "26%"}, "refractive index": {"bar": "missed, with an error in a change of 4.1% among films, against a bar of 3.5% and 19% for predicting no change", "least_change_taken_as_resolved": "7%"}, "dielectric constant κ": {"bar": "missed, with an error in a change of 37% (45% among films), against a bar of 15% and 90% for predicting no change", "least_change_taken_as_resolved": "57%"}, "Tauc gap": {"bar": "missed, with an error in a change of 23%, against a bar of 9% and 39% for predicting no change", "least_change_taken_as_resolved": "26%"}, "mean bond length": {"bar": "missed, with an error in a change of 2.7% among films, against a bar of 2% and 22% for predicting no change", "least_change_taken_as_resolved": "4%"}, "mean coordination number": {"bar": "missed, with an error in a change of 13% (15% among films), against a bar of 10% and 69% for predicting no change", "least_change_taken_as_resolved": "17%"}}}, "atoms_in_the_cell": {"Hf": 21, "O": 67, "Ta": 10}, "density_g_per_cm3": 8.659, "youngs_modulus_gpa": 122.282, "mean_coordination": 5.968, "mean_bond_length_angstrom": 2.067, "formation_energy_ev_per_atom": -3.476, "static_dielectric_constant": 17.949, "refractive_index": 2.077, "tauc_gap_ev": 4.916, "bulk_modulus_gpa": 84.252, "shear_modulus_gpa": 48.598, "electronic_dielectric_constant": 4.173, "hse06_gap_between_levels_at_gamma_ev": 4.963, "failures": [], "structure_from_the_learned_potential": {"cubic_cell_side_angstrom": 10.838, "positions_angstrom": {"Hf": [[6.015, 1.463, 6.391], [4.688, 10.153, 3.659], [10.38, 5.321, 7.207], [3.524, 7.379, 0.412], [10.114, 3.231, 4.061], [0.684, 6.01, 10.19], [2.985, 0.566, 1.053], [7.276, 9.245, 6.903], [4.579, 10.46, 8.819], [7.479, 4.036, 8.858], [9.434, 0.939, 2.101], [1.157, 0.493, 4.163], [0.624, 8.749, 1.368], [6.263, 9.811, 0.697], [9.855, 6.017, 2.522], [2.027, 3.888, 1.483], [8.243, 7.454, 9.607], [0.239, 2.307, 9.845], [6.744, 6.552, 2.055], [2.521, 7.507, 7.952], [4.33, 4.446, 4.288]], "O": [[0.511, 4.105, 5.793], [5.673, 10.352, 7.152], [7.818, 0.316, 6.199], [2.47, 2.983, 8.549], [3.197, 6.06, 3.993], [0.891, 9.446, 4.792], [4.623, 9.137, 10.559], [9.828, 1.207, 0.158], [6.334, 8.927, 5.097], [3.511, 8.86, 4.559], [8.88, 8.916, 5.443], [8.157, 10.69, 3.28], [6.147, 8.798, 2.618], [4.061, 6.755, 6.807], [6.623, 10.681, 9.626], [7.514, 2.219, 7.756], [8.983, 5.075, 4.261], [8.223, 5.482, 1.435], [3.218, 9.331, 8.061], [0.414, 7.427, 3.237], [1.826, 7.676, 10.034], [2.567, 8.149, 2.124], [2.236, 5.762, 0.805], [6.985, 5.875, 9.451], [0.972, 0.485, 9.194], [8.466, 4.66, 7.18], [0.613, 8.566, 7.98], [6.541, 5.92, 6.382], [4.042, 6.679, 9.308], [7.375, 8.091, 0.451], [6.243, 5.348, 3.75], [8.426, 7.496, 3.056], [8.52, 2.899, 5.509], [5.26, 0.798, 4.708], [3.699, 3.696, 0.08], [3.398, 3.474, 2.91], [4.91, 0.051, 1.758], [4.632, 1.602, 7.832], [7.614, 0.578, 0.935], [6.359, 2.616, 10.033], [1.578, 7.427, 5.971], [8.833, 8.814, 8.218], [1.287, 5.68, 8.211], [5.315, 4.302, 8.349], [10.334, 1.413, 5.143], [4.016, 1.086, 10.178], [1.908, 9.978, 0.478], [2.84, 0.272, 3.121], [6.458, 7.943, 8.273], [10.463, 6.955, 0.816], [10.774, 10.222, 2.51], [8.784, 2.642, 2.767], [10.718, 2.618, 7.754], [0.42, 1.892, 2.915], [10.103, 9.19, 10.549], [9.116, 0.589, 8.69], [10.382, 10.506, 6.882], [2.042, 1.449, 5.778], [3.281, 3.929, 5.94], [5.915, 3.391, 5.4], [0.54, 4.092, 10.688], [5.024, 6.392, 1.187], [8.924, 3.088, 9.813], [9.708, 6.094, 9.128], [1.721, 2.045, 0.593], [9.947, 6.885, 6.236], [0.357, 4.511, 2.712]], "Ta": [[1.876, 3.019, 6.7], [2.211, 7.612, 4.092], [4.296, 2.91, 9.407], [7.419, 4.617, 5.335], [7.877, 1.344, 10.046], [7.773, 9.035, 3.889], [5.399, 6.3, 7.993], [10.549, 10.023, 8.93], [10.729, 8.641, 6.172], [9.269, 1.459, 6.758]]}}, "structure_relaxed_by_dft": {"cubic_cell_side_angstrom": 10.833, "positions_angstrom": {"Hf": [[6.019, 1.468, 6.397], [4.696, 10.153, 3.667], [10.363, 5.293, 7.217], [3.519, 7.393, 0.393], [10.12, 3.235, 4.062], [0.682, 6.012, 10.186], [2.992, 0.585, 1.079], [7.266, 9.236, 6.897], [4.557, 10.456, 8.811], [7.473, 4.035, 8.877], [9.431, 0.938, 2.11], [1.158, 0.492, 4.169], [0.629, 8.749, 1.36], [6.262, 9.799, 0.691], [9.849, 6.017, 2.518], [2.015, 3.895, 1.477], [8.23, 7.449, 9.602], [0.243, 2.309, 9.845], [6.737, 6.54, 2.041], [2.514, 7.491, 7.932], [4.335, 4.433, 4.27]], "O": [[0.507, 4.096, 5.787], [5.684, 10.361, 7.168], [7.815, 0.313, 6.199], [2.466, 2.99, 8.564], [3.194, 6.04, 3.989], [0.899, 9.436, 4.787], [4.63, 9.13, 10.531], [9.816, 1.218, 0.166], [6.312, 8.956, 5.095], [3.525, 8.839, 4.55], [8.864, 8.9, 5.445], [8.164, 10.681, 3.287], [6.144, 8.788, 2.614], [4.053, 6.737, 6.789], [6.613, 10.689, 9.628], [7.504, 2.218, 7.769], [8.983, 5.069, 4.252], [8.224, 5.474, 1.418], [3.213, 9.317, 8.033], [0.41, 7.43, 3.22], [1.81, 7.687, 10.02], [2.569, 8.149, 2.117], [2.237, 5.767, 0.789], [6.972, 5.88, 9.448], [0.976, 0.492, 9.177], [8.439, 4.652, 7.186], [0.614, 8.558, 7.963], [6.554, 5.957, 6.364], [4.031, 6.685, 9.292], [7.373, 8.081, 0.455], [6.234, 5.333, 3.734], [8.413, 7.466, 3.066], [8.517, 2.895, 5.52], [5.272, 0.81, 4.707], [3.69, 3.691, 0.085], [3.395, 3.457, 2.897], [4.917, 0.039, 1.757], [4.612, 1.607, 7.824], [7.624, 0.546, 0.943], [6.359, 2.62, 10.048], [1.574, 7.413, 5.958], [8.831, 8.822, 8.226], [1.282, 5.671, 8.204], [5.315, 4.304, 8.345], [10.325, 1.403, 5.132], [4.013, 1.085, 10.182], [1.934, 9.98, 0.486], [2.85, 0.274, 3.138], [6.457, 7.944, 8.277], [10.45, 6.957, 0.806], [10.788, 10.228, 2.508], [8.778, 2.642, 2.775], [10.71, 2.638, 7.752], [0.432, 1.897, 2.924], [10.099, 9.208, 10.558], [9.124, 0.599, 8.69], [10.369, 10.499, 6.876], [2.034, 1.443, 5.791], [3.286, 3.924, 5.926], [5.914, 3.399, 5.416], [0.534, 4.093, 10.685], [5.014, 6.405, 1.178], [8.928, 3.09, 9.812], [9.693, 6.092, 9.115], [1.705, 2.043, 0.603], [9.948, 6.86, 6.235], [0.361, 4.514, 2.717]], "Ta": [[1.881, 3.022, 6.71], [2.217, 7.603, 4.079], [4.303, 2.901, 9.409], [7.418, 4.618, 5.336], [7.882, 1.342, 10.053], [7.756, 9.021, 3.878], [5.398, 6.293, 7.981], [10.553, 10.012, 8.923], [10.716, 8.624, 6.156], [9.266, 1.451, 6.756]]}}, "run_times": ["melt and quench on the learned potential PET-MAD-S 1.6 (with VASP's single points, to correct its pressure), 4 runs (98 to 102 atoms): 7,473 to 9,599 s each on 4 vCPUs (AMD EPYC).", "r²SCAN+rVV10 relaxation in VASP, 6 runs (98 to 102 atoms): 290 to 548 s each on 16 vCPUs (AMD EPYC, Intel Xeon).", "r²SCAN response to a field in VASP, 4 runs (98 to 102 atoms): 936 to 1,709 s each on 16 vCPUs (AMD EPYC, Intel Xeon).", "r²SCAN+rVV10 force constants in VASP, 4 runs (98 to 102 atoms): 491 to 828 s each on 16 vCPUs (AMD EPYC, Intel Xeon).", "r²SCAN+rVV10 elastic constants in VASP, 6 runs (98 to 102 atoms): 798 to 1,495 s each on 16 vCPUs (AMD EPYC).", "HSE06 levels in VASP, 4 runs (98 to 102 atoms): 180 to 216 s each on 16 vCPUs (AMD EPYC, Intel Xeon).", "r²SCAN optical spectrum in VASP, 4 runs (98 to 102 atoms): 458 to 877 s each on 16 vCPUs (AMD EPYC, Intel Xeon).", "melt and quench on the learned potential PET-MAD-S 1.6, 2 runs (102 atoms): 5,418 to 5,987 s each on 4 vCPUs (Intel Xeon)."]}